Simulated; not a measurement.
{"formula": "Sm3CuSiS7", "space_group": "P6_3", "property": "Pockels effect", "method": {"name": "r²SCAN perturbation theory for χ⁽²⁾, the Raman tensors, the Born charges and the vibrations at Γ, in a clamped cell at 0 K and at low optical frequency", "program": "Our DFT code, with our own scripts for combining those by Veithen, Gonze and Ghosez's formula", "known_error": "In our tests on ten bulk crystals with gaps over 1.5 eV in r²SCAN, a main entry was typically 16% from the measured one and 0.6 to 1.3 times it, but three or four times off against films of AlN and GaN, and other entries were rougher."}, "notes": ["r is in Voigt's notation, with x along a and z along c. Symmetry gives the entries that aren't listed, and all change sign in the inverted crystal.", "Each largest value is over all polarisations of the light and directions of the field. The field's sense, which isn't given, is the one that makes r positive, and its parts' signs follow that.", "A field E changes the refractive index n by −n³rE/2.", "Copper's filled 3d levels lie too high in r²SCAN, which often makes the gap far too narrow, so the electrons' response may be several times too large.", "The tests that give the known error had no compound of Sm.", "The remaining notes are on the crystal's structure and ground state.", "Sm is calculated as trivalent, with its 4f electrons held in the core, so their moment and levels are left out. Its PAW file is pslibrary's, regenerated with an added f projector that was set by agreement with VASP.", "Sm's empty 4f level may really lie below the conduction band, and narrow the gap.", "r²SCAN puts Cu's and Ag's filled d levels too high, so such a compound's gap is typically 0.6 to 1.1 eV too narrow, and can close."], "structure": {"cell": {"a": 10.063, "c": 5.738}, "sites": [["Sm", "6c", 0.1257, 0.357, 0], ["Cu", "2a", 0, 0, 0.47], ["Si", "2b", "1/3", "2/3", 0.5881], ["S", "2b", "1/3", "2/3", 0.2222], ["S", "6c", 0.0892, 0.253, 0.4813], ["S", "6c", 0.1106, 0.5866, 0.7327]], "relaxed_in": "r²SCAN", "starting_structure": "a calculated one from the Materials Project"}, "values": {"largest_r_pm_per_V": 1.24, "largest_n3r_pm_per_V": 21.1, "largest_n3r_over_the_permittivity_along_the_field_pm_per_V": 1.32, "of_the_largest_r": {"light_polarised": "along c", "field": "along c", "electrons_part_pm_per_V": 0.3, "ions_part_pm_per_V": 0.94, "clamped_permittivity_along_the_field": 16.0, "vibrations_that_give_most": [{"frequency_cm-1": 141, "part_pm_per_V": 0.5, "kinetic_energy": "53% on S, 36% on Sm and 10% on Si"}, {"frequency_cm-1": 156, "part_pm_per_V": 0.24, "kinetic_energy": "69% on Sm and 27% on S"}, {"frequency_cm-1": 52, "part_pm_per_V": 0.15, "kinetic_energy": "80% on Sm and 14% on S"}]}, "r_pm_per_V": {"r33": -1.24, "r13": 0.43, "r51": -0.03, "r41": 0.01}, "electrons_parts_pm_per_V": {"r33": -0.3, "r13": -0.04, "r51": -0.04, "r41": 0.0}, "ions_parts_pm_per_V": {"r33": -0.94, "r13": 0.47, "r51": 0.01, "r41": 0.01}, "refractive_indices_for_light_polarised": {"across c": 2.641, "along c": 2.572}}, "ground_state": {"method": "r²SCAN", "program": "our DFT code", "energy_above_hull_meV_per_atom": 0, "magnetic_order_without_4f_moments": "none"}, "notes_on_the_results": {"notes": ["The electrons' response keeps r²SCAN's own gap, which is about 1.9 eV on its k-mesh, though a mesh can miss the band edges. The cell is clamped, as above its acoustic resonances, so the part that a piezoelectric strain adds is left out.", "The product n³r is largest for about the same light and field as r.", "The ratio of n³r to the clamped permittivity along the field is largest for about the same light and field as r."]}, "run_times": {"this_property": ["Our DFT code, r²SCAN DFPT Raman tensors and χ⁽²⁾ with their ground state (24 atoms, 36 k-points, 288-point k-mesh for the field's response in a reduced basis): 43 min on 16 vCPUs (AMD EPYC).", "Our DFT code, r²SCAN DFPT Γ-point phonons, permittivity and Born charges with their ground state (24 atoms, 45 k-points, 288-point k-mesh for the field's response in a reduced basis): 40 min on 16 vCPUs (Intel Xeon).", "Together these used 22 vCPU-hours."]}}